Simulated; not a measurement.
{"formula": "ZrNi2Pt", "space_group": "Cmcm", "property": "relaxed structure and formation energy", "method": {"name": "r²SCAN", "program": "dft", "known_error": "On alloys and other crystals with few anions or none in our tests, it missed measured formation enthalpies by 0.05 eV per atom and volumes by 1.5% on average. Its competing phases and elements may have used one too. Put on one zero, their energies agreed within 0.13 meV per atom in nine of ten, but about one magnetic run in fifty ended in another state."}, "notes": ["A learned potential took the relaxation's first steps, and DFT finished it. No distortion of lower symmetry was looked for, except any that an order of spins or orbitals brings, so the crystal may be unstable against one.", "The values with spin–orbit coupling rest on a further run, with no atom moved. All the others leave it out.", "The hull is built from a list of measured and predicted phases of these elements, in the same method. Most of those were relaxed by a learned potential and then loosely by DFT, which in a few left the potential's cell as it was.", "In our tests the cohesive energies of 22 transition metals missed by 0.4 eV per atom on average, and a compound carries its elements' errors in proportion.", "The states at the Fermi level are averaged over about 0.1 eV.", "The formation energy is relative to ω-Zr (lower in r²SCAN than its usual form), ferromagnetic fcc Ni and fcc Pt."], "values": {"formation_energy_eV_per_atom": -0.709, "energy_above_hull_meV_per_atom": 0, "cohesive_energy_eV_per_atom": 5.88, "band_gap_eV": 0.0, "states_at_fermi_level_per_eV_per_atom": 0.27, "unenhanced_sommerfeld_coefficient_mJ_per_K2_per_mol_of_atoms": 0.64, "density_g_per_cm3": 11.93, "volume_Å3_per_atom": 14.05, "magnetic_order": "none", "formation_energy_with_spin_orbit_eV_per_atom": -0.702, "band_gap_with_spin_orbit_eV": 0.0, "states_at_fermi_level_with_spin_orbit_per_eV_per_atom": 0.26, "dimensions_of_bonding": 3, "is_polar": false, "nearest_neighbours_Å": {"Ni–Pt": 2.57, "Zr–Ni": 2.65}, "neighbours": {"Zr": "8 Ni (2 at 2.65, 4 at 2.74 and 2 at 2.75 Å) and 4 Pt (2 at 2.75 and 2 at 2.77 Å) [anticuboctahedron]", "Ni": "4 Pt (1 at 2.57, 2 at 2.67 and 1 at 2.82 Å), 4 Ni (1 at 2.62, 2 at 2.65 and 1 at 2.87 Å) and 4 Zr (1 at 2.65, 2 at 2.74 and 1 at 2.75 Å) [anticuboctahedron]", "Pt": "8 Ni (2 at 2.57, 4 at 2.67 and 2 at 2.82 Å) and 4 Zr (2 at 2.75 and 2 at 2.77 Å) [anticuboctahedron]"}, "shortest_distances_of_other_pairs_Å": {"Pt–Pt": 3.69, "Zr–Zr": 3.71}, "lowest_mixture_of_other_formulas": [{"formula": "ZrNi3", "space_group": "P6_3/mmc", "share_of_atoms": 0.5, "formation_energy_eV_per_atom": -0.441, "structure_is_from": "the Materials Project"}, {"formula": "ZrNiPt2", "space_group": "Cmcm", "share_of_atoms": 0.5, "formation_energy_eV_per_atom": -0.935, "structure_is_from": "our own calculations"}], "energy_above_that_mixture_meV_per_atom": -21}, "structure": {"cell": {"a": 5.49, "b": 9.282, "c": 4.412}, "sites": [["Zr", "4c", 0, 0.1607, 0.25], ["Ni", "8g", 0.2388, 0.4212, 0.25], ["Pt", "4c", 0, 0.6594, 0.25]], "relaxed_in": "r²SCAN", "before_relaxation": {"source": "a guess, made by putting other elements into another crystal's structure, and relaxing or resizing it with learned potentials", "space_group": "Cmcm", "cell": {"a": 5.503, "b": 9.275, "c": 4.407}, "sites": [["Zr", "4c", 0, 0.1589, 0.25], ["Ni", "8g", 0.2382, 0.4201, 0.25], ["Pt", "4c", 0, 0.6595, 0.25]]}}, "notes_on_the_results": {"notes": ["Another structure of this formula, one from Alexandria in space group P4/mmm, lies 30 meV per atom above the crystal.", "The relaxed crystal is itself among the listed phases, one built by analogy with a form of ZrPd₂Pt.", "No lower state came from starting with parallel spins.", "Its electrons could fill whole bands, but these overlap the next by at least 0.86 eV."]}, "run_times": {"relaxation_and_ground_state": ["The learned potential PET-OMat, first guess at the structure, which DFT may not use (8 atoms): 8 s on 4 vCPUs (Intel Xeon).", "r²SCAN single point, 5 runs (8 atoms): from 9 s (288 k-points, light settings) to 22 s (288 k-points, spin-polarised, light settings) on 4 vCPUs (AMD EPYC), summing to 83 s.", "r²SCAN relaxation (8 atoms, 336 k-points, 5 steps): 9 s on 16 vCPUs (AMD EPYC).", "r²SCAN single point with band energies (8 atoms, 360 k-points, bands at 317 k-points): 13 s on 16 vCPUs (AMD EPYC).", "r²SCAN single point with density of states (8 atoms, 216 k-points, 1,728-point k-mesh for the density of states): 10 s on 16 vCPUs (AMD EPYC).", "r²SCAN+SOC single point with density of states (8 atoms, 216 k-points, 1,728-point k-mesh for the density of states): 31 s on 16 vCPUs (AMD EPYC).", "Together these used 23 vCPU-minutes."]}}